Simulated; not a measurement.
{"formula": "BiAsO4", "space_group": "Cmcm", "property": "relaxed structure and formation energy", "method": {"name": "r²SCAN", "program": "dft", "known_error": "On oxides and halides in our tests, it missed measured formation enthalpies by 0.07 eV per atom and volumes by 1% on average. Its competing phases and elements may have used any of our builds. Put on one zero, their energies agreed within 0.13 meV per atom in nine of ten, but about one magnetic run in fifty ended in another state."}, "notes": ["A learned potential took the relaxation's first steps, and DFT finished it. No distortion of lower symmetry was looked for, except any that an order of spins or orbitals brings, so the crystal may be unstable against one.", "The values with spin–orbit coupling rest on a further run, with no atom moved. All the others leave it out. In our tests on four compounds of Pb, formation energies lay 0.12 eV per atom below measured enthalpies on average without the coupling, and 0.03 below with it.", "The hull is built from a list of measured and predicted phases of these elements, in the same method. Most of those were relaxed by a learned potential and then loosely by DFT, which in a few left the potential's cell as it was.", "Without spin–orbit coupling, which lowers free atoms of Tl, Pb, Bi and Po, the cohesive energy is too high.", "A label such as O1 counts that element's sites, in the structure's order.", "The formation energy is relative to rhombohedral Bi, black As (not its usual form) and O₂ molecules.", "With spin–orbit coupling a gap in r²SCAN is usually too narrow, so it needn't be nearer the real one than the gap without."], "caution": "Some of these results are doubtful; see the notes after them.", "structure": {"cell": {"a": 7.18, "b": 6.684, "c": 7.36}, "sites": [["Bi", "4c", 0, 0.115, 0.25], ["As", "4c", 0, 0.6516, 0.25], ["O", "8f", 0, 0.1791, 0.5762], ["O", "8g", 0.1874, 0.502, 0.25]], "relaxed_in": "r²SCAN", "before_relaxation": {"source": "a calculated one from the Alexandria database", "space_group": "Cmcm", "cell": {"a": 7.276, "b": 6.805, "c": 7.447}, "sites": [["Bi", "4c", 0, 0.1128, 0.25], ["As", "4c", 0, 0.653, 0.25], ["O", "8f", 0, 0.1759, 0.5757], ["O", "8g", 0.188, 0.5027, 0.25]]}}, "values": {"formation_energy_eV_per_atom": -1.417, "energy_above_hull_meV_per_atom": 12, "cohesive_energy_eV_per_atom": 4.17, "band_gap_eV": 4.02, "gap_is_direct": false, "least_direct_gap_eV": 4.18, "density_g_per_cm3": 6.54, "volume_Å3_per_atom": 14.72, "magnetic_order": "none", "formation_energy_with_spin_orbit_eV_per_atom": -1.325, "band_gap_with_spin_orbit_eV": 3.5, "least_direct_gap_with_spin_orbit_eV": 3.56, "dimensions_of_bonding": 3, "is_polar": false, "nearest_neighbours_Å": {"As–O": 1.68, "Bi–O": 2.35}, "neighbours": {"Bi": "8 O (6 at 2.35 to 2.44 and 2 at 2.92 Å)", "As": "4 O (2 at 1.68 and 2 at 1.71 Å) [AsO₄ tetrahedron, angles 97 to 113°]", "O1": "1 As at 1.71 Å and 2 Bi at 2.35 and 2.44 Å", "O2": "1 As at 1.68 Å and 2 Bi at 2.37 and 2.92 Å"}, "shortest_distances_of_other_pairs_Å": {"Bi–As": 3.1, "Bi–Bi": 3.99}, "lowest_mixture_of_other_formulas": [{"formula": "Bi3O2(AsO4)2", "space_group": "P-1", "share_of_atoms": 0.833, "formation_energy_eV_per_atom": -1.305, "structure_is_from": "the Materials Project"}, {"formula": "AsO2", "space_group": "Pnma", "share_of_atoms": 0.167, "formation_energy_eV_per_atom": -1.238, "structure_is_from": "the Materials Project"}], "energy_above_that_mixture_meV_per_atom": -123}, "measured": ["Measured on BiAsO4 (monoclinic, P21/c): density 7.14 g/cm³ (298 K).", "Measured on BiAsO4 (phase not stated): density 7.14 g/cm³.", "Measured on BiAsO4 (phase not stated): formation enthalpy -795.21 kJ/mol (298.15 K).", "Measured on BiAsO4 (P21/c): volume 13.35 Å³/atom (diffraction)."], "notes_on_the_results": {"notes": ["Through its 8 O, Bi shares edges with 2 Bi and 2 As, and corners with 4 Bi and 4 As. Through its 4 O, As shares edges with 2 Bi, and corners with 4 Bi.", "The crystal lies 12 meV per atom above another structure of this formula, a measured one (COD 9011234) in space group P2_1/c. That structure has a formation energy of −1.429 eV per atom and 13.5 Å³ per atom, and is listed with 24 atoms in its primitive cell. On its own mesh of k-points, that structure's gap is 4.0 eV in r²SCAN.", "No moments survive from a start with parallel spins.", "The band gap is indirect, from a point near k = (0.7, 0, 0.34) to the zone-boundary point k = (0.5, 0.5, 0). The least direct gap lies at a point near k = (0.49, 0.5, 0.37). Here k is in the reciprocal axes of the conventional cell.", "Without spin–orbit coupling, a wide gap in r²SCAN of an oxide of Bi is typically within about 10% of the measured edge of absorption."]}, "run_times": {"relaxation_and_ground_state": ["The learned potential PET-MAD, first guess at the structure, which DFT may not use (12 atoms): 16 s on 4 vCPUs (AMD EPYC).", "r²SCAN single point, 3 runs (12 atoms): from 7 s (32 k-points) to 21 s (75 k-points, spin-polarised) on 4 vCPUs (Intel Xeon), summing to 44 s.", "r²SCAN relaxation (12 atoms, 75 k-points, 6 steps): 20 s on 4 vCPUs (Intel Xeon).", "r²SCAN single point with band energies, 3 runs (12 atoms, 75 k-points): from 15 s (bands at 34 k-points) to 27 s (bands at 58 k-points) on 4 vCPUs (Intel Xeon), summing to 63 s.", "r²SCAN+SOC single point with band energies, 2 runs (12 atoms, 32 k-points): 10 s (bands at 14 k-points) and 10 s (with a search for the band edges over many further k-points) on 16 vCPUs (Intel Xeon).", "Together these used 15 vCPU-minutes."]}}